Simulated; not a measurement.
{"reaction": "[SiO₂(OH)₂]²⁻ + C₂H₄O₃ ⇌ [SiO(C₂H₂O₃)(OH)₂]²⁻ + H₂O", "what": "Exchange of hydroxide, oxide or water for C₂H₄O₃, to give Si(IV) with 1 × glycolate, at a net charge of −2", "ligand": {"name": "glycolate", "as_a_neutral_molecule": "C₂H₄O₃", "SMILES_without_its_movable_protons,_and_with_its_donors_numbered": "[O-:1]CC([O-:2])=[O:3]"}, "about": "An equilibrium in water at 25 °C and infinite dilution, of the sort that decides what wet etches, cleans and polishes dissolve and keep in solution. A complex here has one central atom, and is given in its lowest form found, with whatever number of bound waters that has. Ions and ligands are crossed to fill series, so many of these species would really precipitate, polymerise or react further, or form too slowly to be seen, and none of that is considered.", "series": ["Exchange of hydroxide, oxide or water for C₂H₄O₃, to give M(IV) with 1 × glycolate, at a net charge of −2", "Exchange of hydroxide, oxide or water for L, with a charge of 0, to give Si(IV) with 1 × L, at a net charge of −2", "Exchange of hydroxide, oxide or water for C₂H₄O₃, to give Si(IV) with n × glycolate, at a net charge of −2", "Exchange of hydroxide, oxide or water for C₂H₄O₃, to give Si(IV) with 1 × glycolate, at a net charge of q"], "method": {"solvent": "There are two models of the water, both inside a continuum. The fuller one gives each solute 12 explicit outer waters, beyond any that are bound to its centre. The other has no outer waters. The continuum has no hydrogen bonds, and hydrates small or highly charged ions too weakly, so without outer waters a reaction that neutralises charge is often too favourable by many powers of ten.", "structures": "The learned potential OrbMol-v2, with a cheap continuum and corrections from DFT, searched the number of bound waters, the donors, the protons' places, the shape and the conformation. The lowest forms were then relaxed in B3LYP-D4 by PySCF, in C-PCM water with SMD's radii, with def2-SVP on H to F, def2-TZVP on heavier atoms (less the main groups' f functions), and diffuse functions on N, chalcogens and halogens. They were ranked by their free energy in ωB97M-V, the main method, less 8 kJ/mol for each bound water, which is our estimate of its gain from outer waters. The lowest was given outer waters, as were any close second and any likely form with one or two more bound waters, which may last only among outer ones. The lowest of those was then taken, by that method and the potential's vibrations, or by DFT's own where those were in doubt. It's used in every method. The model with no outer waters uses the form from which that cluster was begun, which needn't be its own lowest. Except under its clusters, a species is described below as it is with no outer waters.", "outer_waters": "The learned potential searched about 250 arrangements of the outer waters on that form, and B3LYP-D4 relaxed the whole of the likeliest cluster in which the solute keeps its protons and ligands. Its vibrations are from one-sided differences of DFT's forces, less the potential's estimate of their anharmonic error. A solute X has the chemical potential of X(H₂O)₁₂, less that of (H₂O)₁₂ at a twelfth of the liquid's concentration. One minimum so stands for the liquid's many arrangements. Bound waters may come off as it relaxes, which leaves more than 12 outer ones, and those further ones are subtracted at water's own chemical potential. The solute's conformation isn't searched again among the waters, so it may keep an inner hydrogen bond that they would really open. A free ligand, or an ion with only water's ligands, usually has the mean of two or three independent searches. Any CCSD(T) value with outer waters is ωB97M-V's, plus what CCSD(T) changes in the reaction without them, in which each proton is for this counted as H₃O⁺ less H₂O. There is none if a species has another form among the waters.", "free_energies": "All methods share the terms for nuclear motion: a rigid rotor with B3LYP-D4's unscaled harmonic vibrations, from differences of its forces, with Grimme's free-rotor entropy for modes under about 100 cm⁻¹. Small imaginary wavenumbers, which waters' nearly free turns often give, count as real. The terms include the spin's multiplicity and the symmetry number, which for a complex and its clusters is that of its donors on the nearest ideal polyhedron, halved if it's chiral and its ligand isn't. A linear complex has the whole molecule's, if that is larger. Other forms, conformers and orbital degeneracy aren't counted. Solutes are at 1 mol/L, and water is the pure liquid.", "energies": "Final energies are single points by PySCF, in the def2-TZVPD basis with density fitting, in SMD's continuum of water at 25 °C, with SMD18's radii for Br and I and at least 2 Å for each metal. Elements past Kr have def2's scalar-relativistic core potentials, and there is no other relativity, no spin–orbit coupling and no counterpoise correction. The second continuum is C-PCM, with 1.2 times the van der Waals radii (1.32 Å for H, and at least 2.4 Å for metals) and no surface tensions. The values in a vacuum are on the same structures. There most ions with two or more negative charges don't bind their last electrons, which only the basis holds in. CCSD(T) is a composite estimate of its basis limit in a vacuum, with ωB97M-V's solvation energy added: Hartree–Fock in quadruple zeta, MP2's correlation extrapolated from triple and quadruple zeta (both by PySCF), and Psi4's DLPNO-CCSD(T) less its local MP2 in triple zeta, with its normal cut-offs, but for a tight one on pairs and looser ones on triples. The bases are jun-cc-pV(n+d)Z for H, B to F and Al to Cl, cc-pwCVnZ for the d block, and aug-cc-pwCVnZ less its highest diffuse shell for the heavier p block, with core potentials from Cu on. The d block's outer cores and the heavier p block's d shells are correlated, and other cores are frozen. On 14 small reactions of ours, the local approximation was 0.014 eV (0.6% of their mean size) from canonical CCSD(T) on average, and at most 0.04 eV (3%), and bound every complex a little too weakly.", "water": "With outer waters, a water molecule's chemical potential is the step from (H₂O)₁₂ to (H₂O)₁₃, by the means of about 16 searches of each. Without them, it's that of one molecule in the continuum, at 55.34 mol/L.", "properties": "Charges, spins and Wiberg's bond orders are of ωB97M-V's orbitals in SMD, in intrinsic atomic orbitals that are built on the free atoms' Hartree–Fock orbitals. The frontier levels are that calculation's too, where the lowest empty one is often a diffuse state, and the dipole is about the centre of mass.", "tests": "Of 464 species that were searched again with twice the starts, 13 came out over 14 kJ/mol lower with outer waters, which is 2.5 powers of ten in a constant, and 13 as much higher. The largest fall was 25 kJ/mol. Of 925 searches of outer waters on ions that had several, 1 ended over 25 kJ/mol above their middle one, or the lower of two. Such a stray is left out, but wouldn't be noticed in a complex with a ligand, which nearly always has only one. In 189 reactions with no outer waters, ωB97M-V/def2-QZVPPD was 2.9 kJ/mol from the main method on average (4.2% of their free energies' mean size). In 189 reactions with no outer waters, ωB97M-V by Psi4 was 0.9 kJ/mol from the main method on average (1.3% of their free energies' mean size).", "runs": "The runs below include those on rival forms, whose warnings needn't apply to the forms that are used."}, "results": [{"model": "with 12 outer waters", "equation": "[SiO₂(OH)₂]²⁻ + C₂H₄O₃ ⇌ [SiO(C₂H₂O₃)(OH)₂]²⁻ + H₂O", "known_error": "We found too few measured constants of this sort to check it. As a rough guide, this is the check of our binding constants. Against 553 binding constants that were measured, or follow from measured constants, ωB97M-V's values with 12 outer waters were 2.5 powers of ten off on average (50% of their mean size), with a mean error of +1.8.", "scatter": "Independent searches of one solute's outer waters scatter by about 6 kJ/mol, which here is a standard deviation of about 1.3 in the value.", "log₁₀ K of exchange": {"ωB97M-V": 7.2, "PBE0-D3(BJ)": 6.5, "r²SCAN-D4": 4.7, "CCSD(T)": 7.2}, "agreement": "The 4 methods agree in sign, and span 2.5, or 35% of ωB97M-V's value. They share the structures and the model of the water, whose errors aren't in that spread."}, {"model": "with no outer waters", "equation": "[SiO₂(OH)₂]²⁻ + C₂H₄O₃ ⇌ [SiO(C₂H₂O₃)(OH)₂]²⁻ + H₂O", "known_error": "We found too few measured constants of this sort to check it. As a rough guide, this is the check of our binding constants. Against 553 binding constants that were measured, or follow from measured constants, ωB97M-V's values with no outer waters were 9.3 powers of ten off on average (185% of their mean size), with a mean error of +9.3.", "log₁₀ K of exchange": {"ωB97M-V": 15.1, "PBE0-D3(BJ)": 15.6, "r²SCAN-D4": 15.7, "LC-ωPBE-D3(BJ)": 15.4, "CCSD(T)": 15.1}, "agreement": "The 5 methods agree in sign, and span 0.6, or 4% of ωB97M-V's value. They share the structures and the model of the water, whose errors aren't in that spread.", "in_another_continuum": {"ωB97M-V in C-PCM": 18.8}}], "free_energy's_parts_kJ_per_mol": {"ωB97M-V energy in a vacuum": -305.0, "ωB97M-V SMD solvation": 202.5, "B3LYP-D4 nuclear motion, with spin and symmetry": 16.6, "total with no outer waters": -85.9, "ωB97M-V change to the model with outer waters": 45.0, "total with 12 outer waters": -40.9}, "species": [{"species": "[SiO₂(OH)₂]²⁻", "spin": "singlet", "coordination_number": 4, "shape": "tetrahedral", "bonds_to_the_centre": [{"donor": "O", "B3LYP-D4_lengths_Å": [1.593, 1.598], "ωB97M-V_bond_orders": [1.0, 1.0]}, {"donor": "OH", "B3LYP-D4_lengths_Å": [1.719, 1.719], "ωB97M-V_bond_orders": [0.59, 0.59]}], "ωB97M-V_charges_e": {"Si": 1.77, "OH, on average": -0.59, "O, on average": -1.3}, "most_positive_proton": {"on": "O", "ωB97M-V_charge_e": 0.391, "B3LYP-D4_bond_length_Å": 0.967}, "ωB97M-V_levels_eV": {"highest filled": -8.659, "lowest empty": 0.927}, "ωB97M-V_dipole_D": 7.81, "ωB97M-V_SMD_solvation_energy_kJ_per_mol": -1032.9, "CCSD_T1_diagnostic": 0.0175, "B3LYP-D4_zero_point_energy_kJ_per_mol": 88.7, "symmetry_number": 2, "searched": {"relaxations by the learned potential": 264, "constitutions ranked by DFT": 9, "forms that DFT began to relax": 7}, "its_clusters_with_outer_waters": [{"hydrogen_bonds_given_to_the_outer_waters": 2, "hydrogen_bonds_taken_from_them": 8, "ωB97M-V_charge_on_them_e": -0.68, "B3LYP-D4_bonds_to_the_centre_Å": {"O": [1.605, 1.613], "OH": [1.678, 1.679]}, "ωB97M-V_chemical_potential_less_that_with_no_outer_waters_kJ_per_mol": -88.7}, {"hydrogen_bonds_given_to_the_outer_waters": 2, "hydrogen_bonds_taken_from_them": 8, "ωB97M-V_charge_on_them_e": -0.65, "B3LYP-D4_bonds_to_the_centre_Å": {"O": [1.605, 1.615], "OH": [1.678, 1.683]}, "ωB97M-V_chemical_potential_less_that_with_no_outer_waters_kJ_per_mol": -84.2}, {"hydrogen_bonds_given_to_the_outer_waters": 2, "hydrogen_bonds_taken_from_them": 8, "ωB97M-V_charge_on_them_e": -0.67, "B3LYP-D4_bonds_to_the_centre_Å": {"O": [1.61, 1.61], "OH": [1.667, 1.688]}, "ωB97M-V_chemical_potential_less_that_with_no_outer_waters_kJ_per_mol": -87.5}]}, {"species": "C₂H₄O₃", "spin": "singlet", "the_ligands'_movable_protons_are_on": {"alcohol O": 1, "carboxyl O": 1}, "most_positive_proton": {"on": "O", "ωB97M-V_charge_e": 0.424, "B3LYP-D4_bond_length_Å": 0.982}, "ωB97M-V_most_negative_donor's_charge_e": -0.62, "ωB97M-V_levels_eV": {"highest filled": -10.455, "lowest empty": 0.948}, "ωB97M-V_dipole_D": 5.84, "ωB97M-V_SMD_solvation_energy_kJ_per_mol": -55.4, "CCSD_T1_diagnostic": 0.0144, "B3LYP-D4_zero_point_energy_kJ_per_mol": 174.5, "symmetry_number": 1, "searched": {"relaxations by the learned potential": 132, "constitutions ranked by DFT": 1, "forms that DFT began to relax": 4}, "its_clusters_with_outer_waters": [{"hydrogen_bonds_given_to_the_outer_waters": 2, "hydrogen_bonds_taken_from_them": 3, "ωB97M-V_charge_on_them_e": 0.04, "ωB97M-V_chemical_potential_less_that_with_no_outer_waters_kJ_per_mol": 9.9}, {"hydrogen_bonds_given_to_the_outer_waters": 2, "hydrogen_bonds_taken_from_them": 3, "ωB97M-V_charge_on_them_e": 0.03, "ωB97M-V_chemical_potential_less_that_with_no_outer_waters_kJ_per_mol": 11.9}, {"hydrogen_bonds_given_to_the_outer_waters": 2, "hydrogen_bonds_taken_from_them": 4, "ωB97M-V_charge_on_them_e": 0.0, "ωB97M-V_chemical_potential_less_that_with_no_outer_waters_kJ_per_mol": 14.1}]}, {"species": "[SiO(C₂H₂O₃)(OH)₂]²⁻", "spin": "singlet", "coordination_number": 4, "shape": "tetrahedral", "bonds_to_the_centre": [{"donor": "alcohol O of C₂H₂O₃", "B3LYP-D4_lengths_Å": [1.681], "ωB97M-V_bond_orders": [0.63]}, {"donor": "O", "B3LYP-D4_lengths_Å": [1.572], "ωB97M-V_bond_orders": [1.1]}, {"donor": "OH", "B3LYP-D4_lengths_Å": [1.663, 1.672], "ωB97M-V_bond_orders": [0.69, 0.67]}], "ωB97M-V_charges_e": {"Si": 1.84, "C₂H₂O₃": -1.47, "OH, on average": -0.57, "O": -1.24}, "most_positive_proton": {"on": "O", "ωB97M-V_charge_e": 0.408, "B3LYP-D4_bond_length_Å": 0.968}, "ωB97M-V_levels_eV": {"highest filled": -9.274, "lowest empty": 0.927}, "ωB97M-V_dipole_D": 6.18, "ωB97M-V_SMD_solvation_energy_kJ_per_mol": -855.0, "CCSD_T1_diagnostic": 0.0155, "B3LYP-D4_zero_point_energy_kJ_per_mol": 202.4, "symmetry_number": 1, "searched": {"relaxations by the learned potential": 176, "constitutions ranked by DFT": 19, "forms that DFT began to relax": 9}, "other_forms": [{"form": "[Si(C₂H₂O₃)(OH)₄]²⁻", "spin": "singlet", "shape": "trigonal bipyramidal", "donors": {"alcohol O of C₂H₂O₃": 1, "OH": 4}, "free_energy_above_it_with_no_outer_waters_kJ_per_mol": {"ωB97M-V": 12.0, "PBE0-D3(BJ)": 14.6, "r²SCAN-D4": 10.8, "LC-ωPBE-D3(BJ)": 13.8}}], "B3LYP-D4_harmonic_wavenumbers_cm⁻¹": "43 53 152 184 199 248 273 330 356 393 419 503 582 684 700 720 781 804 890 910 1020 1045 1128 1152 1280 1346 1416 1446 1574 3011 3085 3294 3822", "B3LYP-D4_atoms_Å": "Si 0.000 0.000 0.000; O -1.428 -0.352 -0.814; C -2.513 -1.064 -0.258; C -2.368 -2.598 -0.264; O -1.241 -3.113 -0.525; O -3.410 -3.245 0.016; H -3.424 -0.817 -0.827; H -2.698 -0.764 0.791; O 0.871 0.878 -1.124; O -0.204 0.730 1.377; O 0.803 -1.456 0.054; H 0.170 -2.180 -0.191; H 0.793 1.839 -1.040", "forms_compared_with_outer_waters": {"about": "Each is from its own search, and as DFT left it. Their free energies are by ωB97M-V and the learned potential's vibrations, and are unsure by about 10 kJ/mol. ", "forms": [{"form": "[SiO(C₂H₂O₃)(OH)₂]²⁻", "spin": "singlet", "shape": "tetrahedral", "donors": {"alcohol O of C₂H₂O₃": 1, "OH": 2, "O": 1}, "free_energy_kJ_per_mol": 0}, {"form": "[Si(C₂H₂O₃)(OH)₄]²⁻", "spin": "singlet", "shape": "trigonal bipyramidal", "donors": {"alcohol O of C₂H₂O₃": 1, "OH": 4}, "free_energy_kJ_per_mol": 30}]}, "its_clusters_with_outer_waters": [{"hydrogen_bonds_given_to_the_outer_waters": 1, "hydrogen_bonds_taken_from_them": 8, "ωB97M-V_charge_on_them_e": -0.58, "B3LYP-D4_bonds_to_the_centre_Å": {"alcohol O of C₂H₂O₃": [1.664], "O": [1.588], "OH": [1.65, 1.66]}, "ωB97M-V_chemical_potential_less_that_with_no_outer_waters_kJ_per_mol": -38.8}], "the_first_cluster's_B3LYP-D4_atoms_Å": "Si 0.000 0.000 0.000; O -1.341 -0.220 -0.959; C -2.530 -0.870 -0.561; C -2.385 -2.371 -0.279; O -1.253 -2.916 -0.354; O -3.458 -2.970 0.025; H -3.276 -0.755 -1.362; H -2.954 -0.407 0.347; O 0.860 1.225 -0.696; O -0.403 0.267 1.512; O 0.962 -1.333 -0.230; H 0.358 -2.107 -0.336; H 0.492 2.137 -0.545; O -3.771 -5.597 0.611; H -3.656 -4.641 0.365; H -4.185 -6.006 -0.164; O 0.259 3.257 4.103; H 0.743 2.413 3.890; H 0.858 3.968 3.829; O -1.517 2.617 2.032; H -0.981 2.949 2.788; H -1.113 1.718 1.834; O 3.809 0.636 2.180; H 3.792 1.001 1.257; H 4.676 0.866 2.546; O -2.083 -1.181 2.943; H -1.409 -0.681 2.390; H -1.638 -1.356 3.784; O -5.815 -1.669 0.471; H -6.491 -2.352 0.354; H -4.958 -2.131 0.291; O 3.564 1.458 -0.397; H 3.769 2.392 -0.554; H 2.587 1.383 -0.538; O -0.932 -5.545 0.437; H -0.999 -4.604 0.148; H -1.874 -5.790 0.547; O -3.727 1.101 3.003; H -3.231 0.252 3.041; H -3.049 1.738 2.691; O 2.897 -1.995 1.688; H 3.282 -1.122 1.914; H 2.209 -1.782 1.019; O 1.320 0.859 3.454; H 0.709 0.604 2.705; H 2.219 0.840 3.062; O -0.229 3.640 -0.145; H -0.773 3.377 0.644; H -0.872 3.909 -0.819"}], "run_times": ["a search by a learned potential (OrbMol-v2, with a cheap continuum), with single points by B3LYP-D4 in C-PCM water in PySCF, 3 runs (3 to 13 atoms): 18 to 80 s each on 8 vCPUs (AMD EPYC, Intel Xeon).", "relaxation of the likeliest forms by B3LYP-D4 in C-PCM water, in PySCF, 4 runs (3 to 13 atoms): 17 to 113 s each on 4 vCPUs (AMD EPYC).", "a search by a learned potential (OrbMol-v2, with a cheap continuum), with single points and forces by B3LYP-D4 in C-PCM water in PySCF, 2 runs (13 to 19 atoms): 115 to 482 s each on 8 vCPUs (AMD EPYC, Intel Xeon).", "vibrations by B3LYP-D4 in C-PCM water, in PySCF, 3 runs (3 to 9 atoms): 5 to 74 s each on 4 vCPUs (AMD EPYC).", "def2-TZVPD single points in PySCF, in four functionals in SMD water, and in ωB97M-V also in C-PCM and a vacuum, 11 runs (3 to 16 atoms): 11 to 485 s each on 4 vCPUs (AMD EPYC, Intel Xeon).", "a search for forms with more bound waters by a learned potential (OrbMol-v2, with a cheap continuum), with single points by B3LYP-D4 in C-PCM water in PySCF, 2 runs (13 to 19 atoms): 33 to 40 s each on 8 vCPUs (AMD EPYC).", "a search of outer waters by a learned potential (OrbMol-v2, with a cheap continuum), 8 runs (43 to 52 atoms): 693 to 1,041 s each on 32 vCPUs (AMD EPYC, Intel Xeon).", "relaxation with outer waters by B3LYP-D4 in C-PCM water, in PySCF, 8 runs (43 to 52 atoms): 409 to 1,112 s each on 16 vCPUs (AMD EPYC, Intel Xeon).", "vibrations with outer waters by B3LYP-D4 in C-PCM water, in PySCF, 8 runs (43 to 49 atoms): 1,393 to 2,309 s each on 32 vCPUs (AMD EPYC).", "def2-TZVPD single points in PySCF, in three functionals in SMD water, 8 runs (43 to 52 atoms): 509 to 1,260 s each on 16 vCPUs (AMD EPYC, Intel Xeon).", "relaxation of the likeliest forms by B3LYP-D4 in C-PCM water, in PySCF (16 atoms): 368 s on 8 vCPUs (AMD EPYC).", "vibrations by B3LYP-D4 in C-PCM water, in PySCF, 2 runs (13 to 16 atoms): 115 to 305 s each on 16 vCPUs (AMD EPYC, Intel Xeon)."]}